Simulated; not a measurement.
{"formula": "YMg2Ni9", "space_group": "R-3m", "property": "surface energy and work function", "of": {"face": "(0 0 0 1)", "terminations": ["Ni, with Mg at 0.53 Å beneath it as cut", "Mg, with 3 Ni at 1.40 Å beneath it as cut"]}, "method": {"name": "r²SCAN on a slab", "program": "dft", "known_error": "In our r²SCAN tests on four faces of Fe and Ni, work functions were 0.25 to 1.0 eV too low, and Fe's mean surface energy matched measurement; other magnets' are untested."}, "notes": ["The slab was started in the crystal's magnetic order, and no other was tried at the face.", "The surface stress is rough: in our test on one face of a metal, it went from 0.8 to 1.9 N/m with the mesh and the thickness.", "The moments are sizes, for each element's outermost atoms, however deep those lie. Each is within a sphere whose radius is about 0.4 of its atom's shortest bond, so a change in that bond at the face changes the value by that alone.", "The cut breaks 44.9 Mg–Ni (2.82 to 2.83 Å), 15.0 Mg–Mg (2.97 Å) and 15.0 Ni–Ni (2.38 Å) bonds per nm², for the two new faces together.", "The slab's two sides differ, so its energy and stress are their means, and any pair of numbers is in the order of the terminations.", "The slab is bare and stoichiometric. A learned potential (PET-OMat) chose its cut and starting positions, from which r²SCAN relaxed it, with its middle held. A reconstruction may have been missed, and no other thickness was tried."], "caution": "The crystal's structure or ground state is in some doubt; see the notes after the results.", "values": {"mean_surface_energy_J_per_m2": 1.9, "work_function_eV": [3.62, 3.3], "mean_tensile_surface_stress_averaged_over_directions_N_per_m": 1.2, "outer_atoms_move_out_from_slab_middle_A": [{"Ni": -0.08}, {"Mg": -0.21}], "moment_within_spheres_of_topmost_atoms_μB": [{"Ni": 0.6}, {"Ni": 0.59}], "their_moment_within_spheres_in_the_crystal_μB": [{"Ni": 0.32}, {"Ni": 0.45}]}, "structure": {"cell": {"a": 4.809, "c": 23.393}, "sites": [["Y", "3a", 0, 0, 0], ["Mg", "6c", 0, 0, 0.144], ["Ni", "3b", 0, 0, 0.5], ["Ni", "6c", 0, 0, 0.3337], ["Ni", "18h", 0.1654, 0.8346, 0.2492]], "relaxed_in": "r²SCAN", "starting_structure": "a calculated one from the Materials Cloud three-dimensional crystals database, as copied in the data set Massive Atomic Diversity", "slab": {"atoms": 24, "thickness_A": 15.6, "surface_cell": {"a": 4.81, "b": 4.81, "gamma": 120.0}}}, "ground_state": {"method": "r²SCAN", "program": "dft", "energy_above_hull_meV_per_atom": 0, "magnetic_order": "ferromagnetic"}, "notes_on_the_results": {"notes": ["Another cut of this face gives 1.89 J/m².", "The remaining notes are on the crystal's structure and ground state.", "DFT often gives a metal weak moments that the real one lacks, so this one's may not be real."]}, "run_times": {"this_property": ["The learned potential PET-OMat, first guess at the structure, which DFT may not use (12 atoms): 13 s on 4 vCPUs (AMD EPYC).", "The learned potential PET-OMat, screening and relaxations of candidate slabs, 3 runs (at most 96 atoms): from 52 s (1 face) to 3.0 min (12 faces) on 16 vCPUs (AMD EPYC), summing to 6.0 min.", "r²SCAN relaxation in a fixed cell, 5 runs (spin-polarised, cell with vacuum): from 58 s (24 atoms, 64 k-points, 4 steps) to 5.5 min (72 atoms, 24 k-points, 5 steps) on 16 vCPUs, summing to 14 min.", "r²SCAN single point, 10 runs (spin-polarised): from 56 s (24 atoms, 144 k-points, cell with vacuum) to 11 min (72 atoms, 48 k-points, cell with vacuum) on 16 vCPUs (Intel Xeon), summing to 44 min.", "Together these used 17 vCPU-hours.", "These runs were for 5 cuts of its faces together."]}}